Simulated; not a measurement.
{"formula": "La3NbO7", "space_group": "Pnma", "property": "large polarons", "method": {"name": "r²SCAN, by Fröhlich's model and Feynman's solution of it, from the band masses, the Born charges and the vibrations at Γ", "program": "dft", "known_error": "In our tests on six simple semiconductors and halides, the electrons' coupling lay within 20% of the value that follows from measurements in five (listed by Devreese, arXiv:cond-mat/0004497) and was half of it in CuCl (whose measured phonon we took from memory), and holes, edges of d or f bands and compounds of Pb, Bi or Po weren't tested."}, "notes": ["Masses are in electron masses, at the polar phonons' energy from each band edge, and α is the Fröhlich coupling. The model leaves out short-range forces, which can trap a carrier whatever its α.", "The remaining notes are on the crystal's structure and ground state.", "In a wide-gap oxide of Ti, V, Nb, Ta, Mo or W, the gap in r²SCAN is typically 0 to 15% below the measured edge of absorption, by our tests."], "structure": {"cell": {"a": 7.763, "b": 11.172, "c": 7.681}, "sites": [["La", "4c", 0.0077, 0.25, 0.2191], ["La", "8d", 0.2491, 0.524, 0.0488], ["Nb", "4c", 0.506, 0.25, 0.752], ["O", "4c", 0.246, 0.25, 0.6804], ["O", "8d", 0.0332, 0.1291, 0.9472], ["O", "8d", 0.0399, 0.6189, 0.4108], ["O", "8d", 0.2534, 0.1187, 0.2745]], "relaxed_in": "r²SCAN", "starting_structure": "a measured one from the Crystallography Open Database"}, "values": {"electron_frohlich_coupling": 4.53, "electron_polaron_binding_meV": 325, "electron_polaron_mass_m_e": null, "hole_frohlich_coupling": 4.75, "hole_polaron_binding_meV": 347, "hole_polaron_mass_m_e": null, "mean_longitudinal_polar_phonon_meV": 68}, "ground_state": {"method": "r²SCAN", "program": "dft", "energy_above_hull_meV_per_atom": 0, "magnetic_order": "none"}, "notes_on_the_results": {"notes": ["ε∞ is 4.58 and ε₀ is 31.9, and 1/ε∞ − 1/ε₀, as a mean over directions, is 0.187. The longitudinal polar modes that screen most lie between 43 and 85 meV.", "Electrons, at Γ: the conductivity mass is 2.0, and α uses ⟨√m⟩² = 2.8. Summed over the polar modes, α is 4.53, and with a mean phonon of 67 meV the length √(ħ/2mω) is 4.5 Å. The polaron is bound by 325 meV, and its mass is 13. With the band's anisotropy, the coupling adds to the polaron's mass, to first order, as α = 7.24 would in a round band. By direction and band, the masses run from about 0.72 to 18 or more, so one mass stands for them only roughly. The polaron's mass counts as no value, since at so strong a coupling it rises steeply with any error in α, and the carrier may trap itself. Many carriers would lie further from the edge than the band was followed, so the conductivity mass and the polaron's mass are rough.", "Holes, at Γ: the conductivity mass is 2.8, and α uses ⟨√m⟩² = 3.1. Summed over the polar modes, α is 4.75, and with a mean phonon of 68 meV the length √(ħ/2mω) is 4.2 Å. The polaron is bound by 347 meV, and its mass is 13. With the band's anisotropy, the coupling adds to the polaron's mass, to first order, as α = 5.87 would in a round band. By direction and band, the masses run from about 1.2 to 9.5 or more, so one mass stands for them only roughly. The polaron's mass counts as no value, since at so strong a coupling it rises steeply with any error in α, and the carrier may trap itself.", "Each band within 0.12 eV of an edge is calculated out to 0.4 Å⁻¹ from it, and interpolated smoothly between the calculated directions. The conductivity mass is from the carriers' mean squared speed in those bands, by Boltzmann's weights. Their kT is set to two fifths of the phonons' energy, so that a parabolic band's current would be carried at that energy.", "For the coupling and the range of masses, a band is taken as a parabola in each direction, which understates α and the polaron's mass where it flattens further out. Where it doesn't reach the phonons' energy, the parabola is fitted where it comes nearest to that, and is rough. In the coupling, a split-off band counts by its Boltzmann factor at 300 K, or is left out if it's over 0.04 eV away and flat in some direction. A polaron's mass is the conductivity mass times the factor that Feynman's whole solution gives for the ellipsoid that best fits its band."]}, "run_times": {"this_property": ["r²SCAN DFPT Γ-point phonons, permittivity and Born charges with their ground state (44 atoms, 18 k-points, 18-point k-mesh for the density and further k-points of its own for the field's response): 5.2 min on 16 vCPUs (AMD EPYC).", "r²SCAN single point with band energies (44 atoms, 18 k-points, bands at 56 k-points): 40 s on 16 vCPUs (AMD EPYC).", "Together these used 94 vCPU-minutes."]}}